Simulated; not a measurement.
{"formula": "SrAu2S2", "space_group": "I4_1/amd", "property": "electronic permittivity and Born charges", "method": {"name": "HSE06 perturbation theory, with the ions held, on the structure from r²SCAN+rVV10", "program": "dft", "known_error": "In our tests of HSE06 on 19 crystals without moments, the electronic permittivity was typically 2% from the measured one, and at worst 35% too low."}, "notes": ["The indices and the reflectance, at normal incidence, hold well below the gap and above the vibrations, and the polarisability is by Clausius and Mossotti's relation. A single permittivity is a mean over directions, and the single index and the reflectance follow from the mean electronic permittivity. The principal indices are listed lowest first, and the birefringence is their spread.", "Tensors have x along a and y in the plane of a and b, and a Born tensor is that of the atom at its site's listed position, with a row for each direction of the field.", "The structure's stability wasn't tested in HSE06.", "The values leave out spin–orbit coupling.", "The remaining notes are on the crystal's structure and ground state.", "The gap in r²SCAN+rVV10 is typically 20 to 30% too narrow, by our tests.", "With spin–orbit coupling a gap in r²SCAN+rVV10 is usually too narrow, so it needn't be nearer the real one than the gap without."], "caution": "Some of these results are doubtful; see the notes after them.", "values": {"electronic_permittivity": 6.03, "refractive_index": 2.46, "principal_refractive_indices": [2.444, 2.462, 2.462], "birefringence": 0.018, "reflectance_below_the_gap": 0.177, "electronic_polarisability_Å3_per_formula_unit": 17.7, "electronic_permittivity_tensor": [[6.06, 0, 0], [0, 6.06, 0], [0, 0, 5.97]], "born_charges_e": [{"site": "Sr", "mean": 2.82, "tensor": [[2.74, 0, 0], [0, 2.74, 0], [0, 0, 2.98]]}, {"site": "Au", "mean": 0.29, "tensor": [[-0.27, 0, 0], [0, 0.56, 0.61], [0, 0.11, 0.59]]}, {"site": "S", "mean": -1.7, "tensor": [[-1.47, 0, 0], [0, -1.56, 0], [0, 0, -2.08]]}]}, "structure": {"origin_choice": 2, "cell": {"a": 6.139, "c": 12.59}, "sites": [["Sr", "4a", 0, 0.75, 0.125], ["Au", "8d", 0, 0, 0.5], ["S", "8e", 0, 0.25, 0.1123]], "relaxed_in": "r²SCAN+rVV10", "starting_structure": "a calculated one, made by putting other elements into a structure from the Materials Project or the Crystallography Open Database and relaxing it with the learned potential PET-OMat"}, "ground_state": {"method": "r²SCAN+rVV10", "program": "dft", "energy_above_hull_meV_per_atom": 6, "magnetic_order": "none"}, "notes_on_the_results": {"notes": ["Those differ slightly, which adds to the error of any difference between the runs, and can by itself fail a check.", "The field's first k-mesh was too coarse, so HSE06's response is from a finer one."]}, "run_times": {"this_property": ["HSE06 single point (10 atoms, 16 k-points): 11 s on 16 vCPUs (AMD EPYC).", "HSE06 DFPT permittivity and Born charges with their ground state (10 atoms, 16 k-points): 3.4 min on 16 vCPUs (AMD EPYC).", "r²SCAN DFPT permittivity and Born charges with their ground state (10 atoms, 16 k-points): 47 s on 4 vCPUs (AMD EPYC).", "r²SCAN DFPT permittivity and Born charges with their ground state (10 atoms, 75 k-points, further k-points of its own for the field's response): 30 s on 16 vCPUs (AMD EPYC).", "HSE06 DFPT permittivity and Born charges with their ground state (10 atoms, 75 k-points, further k-points of its own for the field's response): 1.8 min on 32 vCPUs (AMD EPYC).", "Together these used 2.1 vCPU-hours."]}}